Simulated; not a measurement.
{"formula": "HfP2S8", "space_group": "P-4n2", "property": "lattice thermal conductivity", "of": {"temperature_K": 300}, "method": {"name": "the phonons' Boltzmann equation by relaxation times, with three-phonon and isotope scattering, and wave-like tunnelling between branches, on forces from r²SCAN+rVV10", "program": "The DFT code and phono3py 4.13, with our own scripts for the force constants", "known_error": "In our tests near 300 K, some in PBEsol, crystals that were too anharmonic for this method or had imaginary modes came out at 0.3 to 4 times the measured value."}, "notes": ["The crystal is taken as perfectly ordered, and any mixing of its elements on one kind of site, as in a solid solution, would usually lower the conductivity, and greatly if their masses differ widely.", "An element's sites are numbered in the order in which the structure lists them.", "Wavevectors q are in the reciprocal axes of the conventional cell.", "The values leave out spin–orbit coupling.", "The remaining notes are on the crystal's structure and ground state.", "The gap in r²SCAN+rVV10 is typically 20 to 30% too narrow, by our tests."], "caution": "Some of these results are doubtful; see the notes after them.", "structure": {"cell": {"a": 12.376, "c": 7.199}, "sites": [["Hf", "4f", 0.095, 0.405, 0.25], ["P", "8i", 0.0745, 0.1688, 0.0764], ["S", "8i", 0.0057, 0.7822, 0.3002], ["S", "8i", 0.0198, 0.8564, 0.8363], ["S", "8i", 0.0577, 0.5606, 0.4887], ["S", "8i", 0.1848, 0.2774, -0.0021]], "relaxed_in": "r²SCAN+rVV10", "starting_structure": "a guess, made by putting other elements into another crystal's structure, and relaxing or resizing it with learned potentials"}, "values": {"conductivity_W_per_m_K": null}, "ground_state": {"method": "r²SCAN+rVV10", "program": "dft", "energy_above_hull_meV_per_atom": 3, "magnetic_order": "none"}, "notes_on_the_results": {"notes": ["The conductivity isn't settled, since the fitted force constants give imaginary phonons, among them one of 2i cm⁻¹ at q = (1/6, 0, 0) (in the Brillouin zone of P-4n2), moving the atoms mostly along c, with 52% of its kinetic energy on S (13% on S1 and 13% on S3), 35% on Hf and 12% on P, which may be the fit's error or a real instability.", "With the imaginary modes simply left out, phono3py gives 1.5 W/(m K) at 300 K, as a mean over directions, with principal values from 0.99 to 1.7. That is by relaxation times and tunnelling, and without four-phonon scattering. It may be far off, and counts as no value. In our test in DFT, five real crystals with modes of up to 110i cm⁻¹ came out at 0.3 to 1.9 times their measured conductivities.", "In its harmonic spectrum, by frozen waves, a mode at Γ or on the zone's boundary is too soft, beside the calculation's noise, to be sure of its frequency or that it's real."]}, "run_times": {"this_property": ["Drawing of randomly displaced supercells: 2 s on 4 vCPUs (AMD EPYC).", "r²SCAN+rVV10 single point, 40 runs: from 23 s (220 atoms, 1 k-point) to 5.8 min (220 atoms, 2×2×2 k-mesh) on 16 vCPUs (Intel Xeon), summing to 46 min.", "r²SCAN DFPT permittivity and Born charges with their ground state (44 atoms, 16 k-points, further k-points of its own for the field's response): 93 s on 16 vCPUs (Intel Xeon).", "phono3py, harmonic phonons, after a fit of force constants to given forces (44 atoms, 63 q-points): 3.6 min on 16 vCPUs (AMD EPYC).", "phono3py, phonon Boltzmann transport by relaxation times with three-phonon scattering, after a fit of force constants to given forces (44 atoms, 63 q-points): 6.2 min on 16 vCPUs (AMD EPYC).", "Together these used 15 vCPU-hours."]}}